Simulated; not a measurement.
{"formula": "Ga4SiO8", "space_group": "C2/m", "property": "point defect", "of": {"defect": "Ga on Si's site"}, "method": {"name": "HSE06 supercell at one k-point, with the atoms held where r²SCAN left them after a search in PBEsol, and corrected for its size", "program": "VASP 6.6.1, with our DFT code for the band gap and the permittivities, and pydefect 0.10.1 for the correction", "known_error": "This sort of defect wasn't checked systematically, but donors' levels deeper than 0.1 eV were 0.3 eV from measured ones on average, and anion vacancies' 0.5 eV; it binds localised holes less deeply than our study in r²SCAN, by up to 2 eV in the widest gaps."}, "notes": ["Charges from +1 to −1 were calculated, in a supercell of 78 atoms whose images lie 9.6 Å apart. There, at one mean-value k-point, away from Γ, VASP relaxed nine defect structures with PBEsol, and then, with r²SCAN, the best at each charge that the defect held. A relaxation stops, often at its first step in the second functional, once it is predicted to gain under 4 meV more in the first or 8 meV in the second, and that gain is counted. One that runs out of steps may have up to 50 meV left. The size correction (after Kumagai and Oba) uses a static permittivity of 8.8 to 12.5 by axis.", "Only the nearest neighbours are listed, so longer bonds may be left out.", "The remaining notes are on the crystal's structure and ground state.", "The gap in r²SCAN is typically 20 to 30% too narrow, by our tests."], "caution": "Some of these results are doubtful; see the notes after them.", "structure": {"cell": {"a": 12.291, "b": 2.942, "c": 9.311, "beta": 126.2}, "sites": [["Ga", "4i", 0.2435, 0, 0.6434], ["Ga", "4i", 0.461, 0, 0.2774], ["Si", "2a", 0, 0, 0], ["O", "4i", 0.1156, 0, 0.7031], ["O", "4i", 0.1523, 0, 0.2066], ["O", "4i", 0.3544, 0, 0.5367], ["O", "4i", 0.4447, 0, 0.0681]], "relaxed_in": "r²SCAN", "starting_structure": "a calculated one from the Alexandria database"}, "values": {"host_band_gap_eV": 4.59, "stable_charges": [0, -1], "further_charges_may_be_stable": true, "transition_levels": [{"charges": "0/-1", "above_valence_band_eV": 0.77, "below_conduction_band_eV": 3.83}]}, "ground_state": {"method": "r²SCAN", "program": "our DFT code", "energy_above_hull_meV_per_atom": 65, "magnetic_order": "none"}, "notes_on_the_results": {"notes": ["VASP then ran HSE06 on two of the defect's structures and on the perfect cell, with the atoms held. Those are the states that were stable in r²SCAN or might become so, and the hybrid hasn't tested any other charge. The valence-band top is the perfect cell's highest level, moved by r²SCAN's step from its k-point to the true top, and the gap of 4.6 eV is HSE06's by our DFT code.", "As the Fermi level rises through the gap, the defect's charge goes from 0 to −1. (0/−1) lies 0.77 eV above the valence-band top and 3.83 eV below the conduction-band bottom. No positive state was found to be stable in the gap (but no starting structure put a second hole into the first one's distortion).", "Counting from the valence-band top, the study from r²SCAN's energies, in the same gap, has (0/−1) at 1.26 eV. That study's energy at a charge of 0 isn't plain r²SCAN's, whose self-interaction tends to spread a carrier. The trapped hole's energy is taken from its orbital, as calculated in the same structure without that carrier.", "At a charge of −1, it has 6 O at 1.84 to 2.08 Å, where Si had 6 O at 1.72 to 1.88 Å. At a charge of 0, with one unpaired electron and 89% of the atoms' spin on two O, it has 5 O at 1.82 to 2.08 Å, where Si had 6 O at 1.72 to 1.88 Å (of which 1 O is now 2.32 Å away).", "With self-interaction taken out, the study in r²SCAN traps a hole 1.26 eV from the valence-band top, at a charge of 0. Methods can differ by half an eV or more on such a carrier, even on one structure.", "HSE06 often makes so wide a gap too narrow, by a few tenths of an eV or, in the widest, by over 2 eV, so levels may lie further from one edge or both than is given, and one just inside the true gap may be missed."]}, "run_times": {"this_property": ["Our DFT code, r²SCAN single point (13 atoms, 81 k-points): 6 s on 4 vCPUs (AMD EPYC).", "Our DFT code, HSE06 single point with band energies (13 atoms, 48 k-points, bands at 1 k-point): 34 s on 16 vCPUs (AMD EPYC).", "Our DFT code, r²SCAN single point with band energies (13 atoms, 144 k-points, bands at 4 k-points): 9 s on 4 vCPUs (AMD EPYC).", "Our DFT code, r²SCAN DFPT Γ-point phonons, permittivity and Born charges with their ground state (13 atoms, 81 k-points, further k-points of its own for the field's response): 24 s on 16 vCPUs (AMD EPYC).", "pydefect, finite-size charge corrections, 14 runs: 2 to 4 s each on 4 vCPUs (AMD EPYC), summing to 37 s.", "Its runs, timed or not, include those on the perfect crystal, and the semilocal search for the defect's structures."]}}